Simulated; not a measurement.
{"formula": "FePt5Cu2", "space_group": "I4/mmm", "property": "relaxed structure and formation energy", "method": {"name": "r²SCAN", "program": "our DFT code", "known_error": "On magnetic metals in our tests, it missed measured formation enthalpies by 0.08 eV per atom and volumes by 2% on average. Its competing phases and elements may have used any of our builds. Put on one zero, their energies agreed within 0.13 meV per atom in nine of ten, but about one magnetic run in fifty ended in another state."}, "notes": ["A learned potential took the relaxation's first steps, and DFT finished it. No distortion of lower symmetry was looked for, except any that an order of spins or orbitals brings, so the crystal may be unstable against one.", "The values with spin–orbit coupling rest on a further run, with no atom moved and the spins started along c. All the others leave it out. In our tests on six compounds, our DFT code and VASP differed by 0.01 eV per atom on average in the coupling's effect on the formation energy.", "The hull is built from a list of measured and predicted phases of these elements, in the same method. Most of those were relaxed by a learned potential and then loosely by DFT, which in a few left the potential's cell as it was.", "In our tests the cohesive energies of 22 transition metals missed by 0.4 eV per atom on average, and a compound carries its elements' errors in proportion.", "The states at the Fermi level are averaged over about 0.1 eV.", "A label such as Pt1 counts that element's sites, in the structure's order.", "The formation energy is relative to ferromagnetic bcc Fe, fcc Pt and fcc Cu.", "Our list of phases has no other structure of this formula, so none was compared.", "r²SCAN puts the magnetic metals Cr, Fe and Co too low in energy beside many of their compounds, so one that has been made can seem unstable, most of all where that element is among its competing phases. In our tests, the formation energies of CoSb, Co₂P, Zr₂Co, HfCo₂, FeGe, FeSi and Cr₃Si lay about 0.1 to 0.2 eV per atom above measured ones, but those of Pt's alloys with Cr or Fe (CrPt₃, FePt, FePt₃ and Fe₃Pt) lay about as far below.", "r²SCAN can give a metal moments that are too large, or that the real one lacks, and can choose the wrong order."], "structure": {"cell": {"a": 3.922, "c": 14.638}, "sites": [["Fe", "2a", 0, 0, 0], ["Pt", "2b", 0, 0, 0.5], ["Pt", "8g", 0, 0.5, 0.1288], ["Cu", "4e", 0, 0, 0.2504]], "relaxed_in": "r²SCAN", "before_relaxation": {"source": "a calculated one from the Alexandria database", "space_group": "I4/mmm", "cell": {"a": 3.949, "c": 14.839}, "sites": [["Fe", "2a", 0, 0, 0], ["Pt", "2b", 0, 0, 0.5], ["Pt", "8g", 0, 0.5, 0.1283], ["Cu", "4e", 0, 0, 0.2503]]}}, "values": {"formation_energy_eV_per_atom": -0.23, "energy_above_hull_meV_per_atom": 11, "cohesive_energy_eV_per_atom": 5.34, "band_gap_eV": 0.0, "states_at_fermi_level_per_eV_per_atom": 0.5, "unenhanced_sommerfeld_coefficient_mJ_per_K2_per_mol_of_atoms": 1.19, "density_g_per_cm3": 17.09, "volume_Å3_per_atom": 14.07, "magnetic_order": "ferromagnetic", "kind_of_order_is_decided_in_this_method": true, "net_moment_μB_per_formula_unit": 5.3, "formation_energy_with_spin_orbit_eV_per_atom": -0.212, "band_gap_with_spin_orbit_eV": 0.0, "states_at_fermi_level_with_spin_orbit_per_eV_per_atom": 0.56, "dimensions_of_bonding": 3, "is_polar": false, "nearest_neighbours_Å": {"Pt–Cu": 2.64, "Fe–Pt": 2.72, "Pt–Pt": 2.72}, "neighbours": {"Fe": "12 Pt (8 at 2.72 and 4 at 2.77 Å) [cuboctahedron]", "Pt1": "8 Pt at 2.72 Å and 4 Fe at 2.77 Å [cuboctahedron]", "Pt2": "4 Cu (2 at 2.64 and 2 at 2.65 Å), 2 Fe at 2.72 Å and 6 Pt (2 at 2.72 and 4 at 2.77 Å) [cuboctahedron]", "Cu": "8 Pt (4 at 2.64 and 4 at 2.65 Å) and 4 Cu at 2.77 Å [cuboctahedron]"}, "shortest_distances_of_other_pairs_Å": {"Fe–Cu": 3.67, "Fe–Fe": 3.92}, "lowest_mixture_of_other_formulas": [{"formula": "PtCu", "space_group": "R-3m", "share_of_atoms": 0.5, "formation_energy_eV_per_atom": -0.184, "structure_is_from": "the Materials Project"}, {"formula": "FePt3", "space_group": "Pm-3m", "share_of_atoms": 0.5, "formation_energy_eV_per_atom": -0.297, "structure_is_from": "the Materials Project"}], "energy_above_that_mixture_meV_per_atom": 11}, "run_times": {"relaxation_and_ground_state": ["The learned potential PET-OMat, first guess at the structure, which DFT may not use (8 atoms): 10 s on 4 vCPUs (AMD EPYC).", "Our DFT code, r²SCAN single point, 9 runs: from 8 s (8 atoms, 400 k-points, light settings) to 36 s (8 atoms, 784 k-points, spin-polarised) on 4 vCPUs, summing to 2.9 min.", "Our DFT code, r²SCAN single point, 4 runs (spin-polarised): from 14 s (16 atoms, 200 k-points, light settings) to 24 s (16 atoms, 288 k-points, light settings) on 16 vCPUs (AMD EPYC), summing to 73 s.", "Our DFT code, r²SCAN relaxation (8 atoms, 400 k-points, spin-polarised, 5 steps): 10 s on 16 vCPUs (AMD EPYC).", "Our DFT code, r²SCAN single point with band energies (8 atoms, 784 k-points, bands at 172 k-points, spin-polarised): 12 s on 16 vCPUs (AMD EPYC).", "Our DFT code, r²SCAN single point with density of states (8 atoms, 243 k-points, 1,944-point k-mesh for the density of states, spin-polarised): 12 s on 16 vCPUs (AMD EPYC).", "Our DFT code, r²SCAN+SOC single point with density of states (8 atoms, 243 k-points, 1,944-point k-mesh for the density of states): 32 s on 16 vCPUs (AMD EPYC).", "Together these used 49 vCPU-minutes."]}}